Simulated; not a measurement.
{"formula": "Co4RuGa5", "space_group": "P4/mmm", "property": "magnetic moments under pressure", "method": {"name": "r²SCAN, from cells of slightly less and more volume with the shape and atoms relaxed, at 0 K", "program": "dft", "known_error": "In our tests of r²SCAN on three strongly magnetic metals, the net moment's fall with pressure was within 12% of the measured one in two of them, but three times too small in YFe₂, and in 29 crystals whose d ln m/d ln V was 1 or more, another meta-GGA found no magnetic order in half, and typically differed by a factor of two in the rest."}, "notes": ["The remaining notes are on the crystal's structure and ground state.", "r²SCAN puts the magnetic metals Cr, Fe and Co too low in energy beside many of their compounds, so one that has been made can seem unstable, most of all where that element is among its competing phases.", "r²SCAN can give a metal moments that are too large, or that the real one lacks, and can choose the wrong order."], "caution": "The crystal's structure or ground state is in some doubt; see the notes after the results.", "structure": {"cell": {"a": 2.912, "c": 14.257}, "sites": [["Co", "2g", 0, 0, 0.2072], ["Co", "2g", 0, 0, 0.4023], ["Ru", "1a", 0, 0, 0], ["Ga", "1d", 0.5, 0.5, 0.5], ["Ga", "2h", 0.5, 0.5, 0.1065], ["Ga", "2h", 0.5, 0.5, 0.3033]], "relaxed_in": "r²SCAN", "starting_structure": "a calculated one from the Alexandria database"}, "values": {"log_moment_slope_with_log_volume": 4.19, "hydrostatic_bulk_modulus_GPa": 177}, "ground_state": {"method": "r²SCAN", "program": "dft", "energy_above_hull_meV_per_atom": 34, "magnetic_order": "antiferromagnetic"}, "notes_on_the_results": {"notes": ["With 2% less and more volume (steps of 0.02 in ln V), and the shape and atoms relaxed, in the same magnetic order, the pressure changes by +3.74 and −3.35 GPa, which is a bulk modulus of 177 GPa. Each 1% of volume changes a by 0.36% and c by 0.28%.", "The integral of the spin density's size, which is 0.37 μB per atom, changes by −8.20% when squeezed and by +8.58% when stretched, so d ln m/d ln V is 4.19.", "The remaining notes are on the crystal's structure and ground state.", "In its magnetic order, a distortion strains the crystal by up to 1.5%, which is averaged out in the structure that is given."]}, "run_times": {"this_property": ["r²SCAN relaxation in a fixed cell, 6 runs (20 atoms, 378 k-points, spin-polarised): from 88 s (2 steps) to 2.0 min (3 steps) on 16 vCPUs (AMD EPYC), summing to 10 min."]}}